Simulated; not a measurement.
{"formula": "Ti2MnGa", "space_group": "P4/mmm", "property": "magnetocrystalline anisotropy and orbital moments", "method": {"name": "r²SCAN with spin–orbit coupling, in the projected form, by second variation, summed by tetrahedra", "program": "dft", "known_error": "On 20 ferromagnetic metals in our tests, given their measured structures and orders, it had the measured easy direction for 16 and the anisotropy constant within a factor of two for 10, but another order can reverse its sign. r²SCAN has no unique form for spins that can tilt. On 60 random magnets with small cells, in the DFT code but with smearing, older PAW data and coarser k-meshes, the spin–orbit part in its multicollinear form, which we trust less, differed from the projected form's by a median of 21%, and had the other sign for 6. In the projected form, second variation came within 10% of self-consistent runs for 56 of the 58 of those that had both."}, "notes": ["These values belong to the calculated collinear order, which may well not be the real one, and another order would have others.", "The anisotropy is for 0 K, and includes the dipolar energy. We haven't tested the orbital moments against measurements.", "The remaining notes are on the crystal's structure and ground state.", "r²SCAN can give a metal moments that are too large, or that the real one lacks, and can choose the wrong order."], "caution": "The crystal's structure or ground state is in some doubt; see the notes after the results.", "structure": {"cell": {"a": 3.983, "c": 3.943}, "sites": [["Ti", "2e", 0, 0.5, 0.5], ["Mn", "1a", 0, 0, 0], ["Ga", "1c", 0.5, 0.5, 0]], "relaxed_in": "r²SCAN", "starting_structure": "a calculated one from the Alexandria database"}, "values": {"anisotropy_constant_MJ_per_m3": -0.32, "anisotropy_energy_meV_per_magnetic_atom": -0.12, "easy_plane_at_right_angles_to": "c", "direction_is_clear_of_the_k_point_error": true, "field_that_turns_it_out_of_the_plane_T": 2.7, "spin_magnetisation_T": 0.3, "orbital_moments_μB": {"spins along c": {"Ti": -0.014, "Mn": 0.009}, "spins along a": {"Ti": -0.012, "Mn": 0.009}}}, "ground_state": {"method": "r²SCAN", "program": "dft", "energy_above_hull_meV_per_atom": null, "magnetic_order": "ferrimagnetic"}, "notes_on_the_results": {"notes": ["Spin–orbit coupling is added to the collinear state by second variation. In r²SCAN the spin moments within atomic spheres are Ti −0.83, Mn 3.60 μB. The magnetic atoms are taken to be those of Mn.", "The spins lie in the plane at right angles to c. Along c they cost 0.124 meV per magnetic atom more, so K = −0.318 MJ/m³, to within about 0.012 from the k-points and how they are summed.", "In meV per magnetic atom, the energy along a less that along c is made of −0.059 from spin–orbit coupling in second variation with smearing, −0.005 from removing the smearing and −0.060 from the dipolar fields between the atoms (without a sample's shape). Half the change in each element's spin–orbit energy is Ti +0.018, Mn −0.069, Ga −0.007. That splits what two elements cause together equally between them, and would add up to the first part if second order were exact.", "Orbital moments are means over a site's atoms, projected on orthogonalised (Löwdin) atomic orbitals, in second variation, and positive where parallel to the atom's spin.", "As a magnet it has no easy axis, and so no magnetic hardness.", "The dipolar part is summed over the spin density of the run without spin–orbit coupling. It leaves out each atom's field on itself, taking an atom to be all the points that lie nearest to it. With touching spheres as the atoms, it would be −0.062 meV per magnetic atom, in place of −0.060.", "In its projected form, r²SCAN sees the spin density only along the direction that is being tested, so a tilt of the spins away from that direction has no exchange field.", "The finest k-mesh has 5,488 points. The directions' energies are summed on it by tetrahedra, which have no smearing but converge more slowly with the k-mesh. The density, the spin and orbital moments and the elements' shares have a Gaussian smearing of 0.1 eV. The PAW data and the cutoff, of 528 eV, are the defaults of the DFT code.", "The remaining notes are on the crystal's structure and ground state.", "The crystal's relaxation moved far from the starting structure.", "The energy above the hull isn't given."]}, "run_times": {"this_property": ["r²SCAN single point (4 atoms, 686 k-points, spin-polarised): 26 s on 4 vCPUs (Intel Xeon).", "NumPy and SciPy, dipolar sum over the spin density: 3 s on 4 vCPUs (Intel Xeon).", "r²SCAN single point with force-theorem magnetic anisotropy, continued from the converged state (4 atoms, 686 k-points, 5,488-point k-mesh for the non-self-consistent bands, spin-polarised): 2.7 min on 4 vCPUs (Intel Xeon).", "Together these used 13 vCPU-minutes."]}}